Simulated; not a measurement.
{"formula": "BaGa2Si2", "space_group": "Cmcm", "property": "Bader charges", "method": {"name": "r²SCAN, with Bader's analysis of the density", "program": "our DFT code", "known_error": "In our tests on over 100 crystals, our DFT code's and VASP's mean charges of an element differed by 0.01 e in the median, and by about 0.3 e at most, in perchlorates, where our DFT code's match a calculation with all the electrons."}, "notes": ["A Bader charge is not an oxidation state: in a salt it's usually smaller, and in an alloy it also counts how the atoms share the space.", "Our own script averages the atoms' charges, and gives any maximum of the density on a bond between two like atoms of a non-metal or metalloid to those atoms.", "Electrons between the atoms, as in an electride, count as an atom's unless the density has a maximum there."], "structure": {"cell": {"a": 4.286, "b": 10.74, "c": 9.963}, "sites": [["Ba", "4c", 0, 0.0855, 0.25], ["Ga", "8f", 0, 0.384, 0.0337], ["Si", "8f", 0, 0.2003, 0.629]], "relaxed_in": "r²SCAN", "starting_structure": "a calculated one from the Alexandria database"}, "values": {"mean_charges_e": {"Ba": 1.29, "Ga": -0.09, "Si": -0.56}, "mean_basin_volumes_Å3": {"Ba": 26.6, "Ga": 21.3, "Si": 22.7}}, "ground_state": {"method": "r²SCAN", "program": "our DFT code", "energy_above_hull_meV_per_atom": 10, "magnetic_order": "none"}, "run_times": {"this_property": ["Our DFT code, r²SCAN single point with Bader charges (10 atoms, 432 k-points): 29 s on 4 vCPUs (AMD EPYC)."]}}